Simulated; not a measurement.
{"subject": "A step of wet etching: the Si–N bond of SiF₃–N(SiH₃)₂, attacked in water by H₂O₂, keeping its O–O bond, with 3 further water molecules", "context": "The cluster is a free molecule that stands for one site of silicon nitride, with no lattice to hold it. The etchant is met in peroxide baths. Clusters and etchants are crossed systematically, so this needn't be a workable etch, and one step's rate isn't a film's etch rate.", "cluster_smiles": "F[Si:1](F)(F)[N:2]([SiH3])[SiH3]", "etchant_smiles": "[OH:3]O", "numbered_atoms": "1 is the centre, 2 leaves it, and 3 or an atom like it attacks. Protons on N, O, S and halogens are free to move, so the names are of the starting forms.", "total_charge": 0, "method": {"search": "A learned potential (OrbMol-v2), with a correction for the solvent that we fitted to DFT, searched at random for the complexes, intermediates and saddles, with protons passing directly or by way of the other molecules. It kept only paths on which the named etchant breaks the named bond, though a water may bind the centre too, and which leave the cluster's other bonds whole. So an attack by another of the molecules, on another bond or on a capping group may be faster. Most of that search ran on a quicker network that we taught to copy the potential, which then refined the lowest. All structures are closed shells, so no path by way of radicals, or of the solid's own electrons and holes, was searched.", "structures_and_vibrations": "B3LYP-D4 in PySCF, in a C-PCM continuum of water with SMD's radii (but at least 2 Å for metals), then converged the lowest candidates, followed each saddle downhill to both its ends by relaxations in short steps, and gave the vibrations, by differences of its forces. Its basis is def2-SVP on H to F, and def2-TZVP on heavier atoms without the main groups' f functions, with diffuse functions on N, chalcogens and halogens. Every structure, vibration and energy here is from DFT or beyond. ", "energies": "Final energies are single points by PySCF, in the def2-TZVPD basis with density fitting, in SMD's continuum of water at 25 °C, with SMD18's radii for Br and I and at least 2 Å for each metal. Elements past Kr have def2's scalar-relativistic core potentials, and there is no other relativity, no spin–orbit coupling and no counterpoise correction. The second continuum is C-PCM, with 1.2 times the van der Waals radii (1.32 Å for H, and at least 2.4 Å for metals) and no surface tensions. The values in a vacuum are on the same structures. There most ions with two or more negative charges don't bind their last electrons, which only the basis holds in. CCSD(T) is a composite estimate of its basis limit in a vacuum, with ωB97M-V's solvation energy added: Hartree–Fock in quadruple zeta, MP2's correlation extrapolated from triple and quadruple zeta (both by PySCF), and Psi4's DLPNO-CCSD(T) less its local MP2 in triple zeta, with its normal cut-offs, but for a tight one on pairs and looser ones on triples. The bases are jun-cc-pV(n+d)Z for H, B to F and Al to Cl, cc-pwCVnZ for the d block, and aug-cc-pwCVnZ less its highest diffuse shell for the heavier p block, with core potentials from Cu on. The d block's outer cores and the heavier p block's d shells are correlated, and other cores are frozen. On 14 small reactions of ours, the local approximation was 0.014 eV (0.6% of their mean size) from canonical CCSD(T) on average, and at most 0.04 eV (3%), and bound every complex a little too weakly.", "charges_and_bond_orders": "Charges, Wiberg's bond orders (both in intrinsic atomic orbitals) and frontier levels are ωB97M-V's in SMD. Atoms are numbered by their lines in that point's own structure, and angles are in degrees.", "free_energies": "A free energy adds to each method's energy the zero-point and thermal terms of a rigid rotor and harmonic oscillator, with Grimme's free-rotor entropy for soft modes, at 1 mol/L. Each state is the lowest arrangement that was found for it, with no symmetry number or entropy of conformers, so values are for one bond. Changes of conformer and of hydrogen bonds, the moves of protons away from an intermediate's centre or within the reactants' and products' complexes, and a metal's uptake of water are all taken to be fast.", "barriers_and_rates": "The barrier is the largest rise in free energy along the path, from the separate reactants, their complex, or any intermediate that is reached before that rise's top. B3LYP-D4, with estimated thermal terms, judges which minima off the path are so reached. But where such a minimum seemed deep enough to raise the barrier, and its way in lay within about 30 kJ/mol of that top, ωB97M-V at 25 °C settles it for all methods. Every method's barrier is along the path that is lowest by ωB97M-V, which needn't be its own lowest. Rates are Eyring's, with no tunnelling or recrossing. The continuum is that of pure water at 25 °C at every temperature, which is a rough stand-in for a hot or concentrated bath, and its own entropy is counted in the energy. Bringing molecules together costs a gas's entropy here, so a barrier from the separate reactants probably grows too fast with temperature, by roughly 15 kJ/mol in 100 K, and these rates give no reliable activation energy."}, "known_errors": "These calculations missed their check against measurements, in every method. On 31 measured rates of molecules in water, ωB97M-V's barriers are 13 kJ/mol (17%) off on average, which is over a hundredfold in rate. It orders 49 of 53 clearly different pairs of molecules' rates rightly, but its differences are about as far off as the measured ones are large. Against 19 etch rates of Si, Ge and their compounds, each taken as one site's barrier, it's 27 kJ/mol (30%) off, and orders only 16 of 21 clear pairs rightly, so it doesn't predict selectivities. Its 22 activation energies are 30 kJ/mol (51%) too low on average. No molecule tested an oxidation, fluoride's attack on Si, or any bond of Si or Ge but Si–O, and nothing tested HfO₂, ZrO₂, a low-k film or any III–V compound but AlN. For Si–N bonds, ωB97M-V's barriers are 38 kJ/mol (40%) too low on average against six etch rates of silicon nitride, and they wrongly make it faster than silica in dilute HF. In our own tests, three new searches in place of the one, with an earlier and less thorough way of following them up, moved 102 barriers by 4 kJ/mol (6%) on average, 13 of them by over 10, and by at most 26. Converging and vibrating the structures again in a triple-zeta basis on every atom moved 21 smaller cases' barriers by 1.2 kJ/mol (1.4%) on average, and by at most 4. The forces leave out the grid's response. Adding it, on a finer grid, moved 34 structures' free energies by 0.3 kJ/mol on average (0.4% of a typical barrier), and by at most 3.", "separate_reactants": {"about": "The zero of every level is the cluster alone at 1 mol/L, and the etchant together with its waters at 1 mol/L, each in the continuum.", "cluster": {"centre": "Si2", "centre's_charge": 2.08, "centre's_neighbours": [{"atoms": "Si2–N5", "group": "N(Si)(Si), which leaves", "length_ang": 1.675, "bond_order": 0.83, "charge": -1.36, "hydrogen_bonds_accepted": 0}, {"atoms": "Si2–F1", "group": "F", "length_ang": 1.591, "bond_order": 0.66, "charge": -0.56, "hydrogen_bonds_accepted": 0, "angle_from_the_leaving_atom": 114}, {"atoms": "Si2–F3", "group": "F", "length_ang": 1.592, "bond_order": 0.65, "charge": -0.56, "hydrogen_bonds_accepted": 0, "angle_from_the_leaving_atom": 110}, {"atoms": "Si2–F4", "group": "F", "length_ang": 1.592, "bond_order": 0.66, "charge": -0.56, "hydrogen_bonds_accepted": 0, "angle_from_the_leaving_atom": 114}], "highest_filled_eV": -10.519, "lowest_empty_eV": 0.73}, "etchant_with_its_waters": {"molecules": "H₂O₂ + 3 H₂O", "highest_filled_eV": -10.452}}, "mechanism": "associative: the centre takes a new group, and the bond breaks afterwards", "lowest_path_found": [{"point": "the reactants' complex", "molecules": "Si₃H₆NF₃ + H₂O₂ + 3 H₂O", "free_energy_at_25_C_kJ_per_mol": {"ωB97M-V": 28.7, "PBE0-D3(BJ)": 33.4, "r²SCAN-D4": 27.4, "LC-ωPBE-D3(BJ)": 33.0, "ωB97M-V in C-PCM": 31.3}, "energy_without_thermal_terms_by_ωB97M-V_kJ_per_mol": -24.4, "centre": "Si2", "centre's_charge": 2.05, "centre's_neighbours": [{"atoms": "Si2–N5", "group": "N(Si)(Si), which leaves", "length_ang": 1.677, "bond_order": 0.83, "charge": -1.35, "hydrogen_bonds_accepted": 0}, {"atoms": "Si2–F1", "group": "F", "length_ang": 1.589, "bond_order": 0.66, "charge": -0.56, "hydrogen_bonds_accepted": 0, "angle_from_the_leaving_atom": 114}, {"atoms": "Si2–F3", "group": "F", "length_ang": 1.601, "bond_order": 0.64, "charge": -0.57, "hydrogen_bonds_accepted": 0, "angle_from_the_leaving_atom": 110}, {"atoms": "Si2–F4", "group": "F", "length_ang": 1.591, "bond_order": 0.65, "charge": -0.56, "hydrogen_bonds_accepted": 0, "angle_from_the_leaving_atom": 116}]}, {"point": "saddle 1", "what": "Between the two ends of its descents, Si2–O12 forms.", "unstable_mode_per_cm": "119i", "that_mode_mostly_changes": ["Si2–O12"], "free_energy_at_25_C_kJ_per_mol": {"ωB97M-V": 41.6, "PBE0-D3(BJ)": 47.4, "r²SCAN-D4": 40.7, "LC-ωPBE-D3(BJ)": 45.7, "ωB97M-V in C-PCM": 48.1}, "energy_without_thermal_terms_by_ωB97M-V_kJ_per_mol": -22.0, "centre": "Si2", "centre's_charge": 2.01, "centre's_neighbours": [{"atoms": "Si2–N5", "group": "N(Si)(Si), which leaves", "length_ang": 1.69, "bond_order": 0.81, "charge": -1.35, "hydrogen_bonds_accepted": 0}, {"atoms": "Si2–F1", "group": "F", "length_ang": 1.598, "bond_order": 0.65, "charge": -0.57, "hydrogen_bonds_accepted": 0, "angle_from_the_leaving_atom": 120}, {"atoms": "Si2–F3", "group": "F", "length_ang": 1.605, "bond_order": 0.63, "charge": -0.57, "hydrogen_bonds_accepted": 0, "angle_from_the_leaving_atom": 118}, {"atoms": "Si2–F4", "group": "F", "length_ang": 1.63, "bond_order": 0.59, "charge": -0.59, "hydrogen_bonds_accepted": 0, "angle_from_the_leaving_atom": 102}, {"atoms": "Si2–O12", "group": "OH₂", "length_ang": 2.332, "bond_order": 0.19, "charge": -0.71, "hydrogen_bonds_accepted": 1, "angle_from_the_leaving_atom": 87}]}, {"point": "intermediate 1", "what": "an adduct", "molecules": "Si₃H₈NOF₃ + H₂O₂ + 2 H₂O", "free_energy_at_25_C_kJ_per_mol": {"ωB97M-V": 18.6, "PBE0-D3(BJ)": 19.8, "r²SCAN-D4": 12.9, "LC-ωPBE-D3(BJ)": 16.7, "ωB97M-V in C-PCM": 26.0}, "energy_without_thermal_terms_by_ωB97M-V_kJ_per_mol": -43.4, "centre": "Si2", "centre's_charge": 1.97, "centre's_neighbours": [{"atoms": "Si2–N5", "group": "N(Si)(Si), which leaves", "length_ang": 1.73, "bond_order": 0.75, "charge": -1.33, "hydrogen_bonds_accepted": 0}, {"atoms": "Si2–F1", "group": "F", "length_ang": 1.634, "bond_order": 0.61, "charge": -0.59, "hydrogen_bonds_accepted": 0, "angle_from_the_leaving_atom": 121}, {"atoms": "Si2–F3", "group": "F", "length_ang": 1.717, "bond_order": 0.47, "charge": -0.59, "hydrogen_bonds_accepted": 1, "angle_from_the_leaving_atom": 92}, {"atoms": "Si2–F4", "group": "F", "length_ang": 1.687, "bond_order": 0.51, "charge": -0.62, "hydrogen_bonds_accepted": 0, "angle_from_the_leaving_atom": 94}, {"atoms": "Si2–O12", "group": "OH₂", "length_ang": 1.722, "bond_order": 0.57, "charge": -0.73, "hydrogen_bonds_accepted": 0, "angle_from_the_leaving_atom": 123}]}, {"point": "saddle 2", "what": "Between the two ends of its descents, H25 moves from O10 to O12.", "unstable_mode_per_cm": "64i", "that_mode_mostly_changes": ["O12–H25"], "free_energy_at_25_C_kJ_per_mol": {"ωB97M-V": 49.9, "PBE0-D3(BJ)": 54.9, "r²SCAN-D4": 50.9, "LC-ωPBE-D3(BJ)": 49.5, "ωB97M-V in C-PCM": 68.0}, "energy_without_thermal_terms_by_ωB97M-V_kJ_per_mol": -10.8, "centre": "Si2", "centre's_charge": 1.99, "centre's_neighbours": [{"atoms": "Si2–N5", "group": "N(Si)(Si), which leaves", "length_ang": 1.72, "bond_order": 0.77, "charge": -1.33, "hydrogen_bonds_accepted": 0}, {"atoms": "Si2–F1", "group": "F", "length_ang": 1.677, "bond_order": 0.52, "charge": -0.61, "hydrogen_bonds_accepted": 0, "angle_from_the_leaving_atom": 95}, {"atoms": "Si2–F3", "group": "F", "length_ang": 1.702, "bond_order": 0.49, "charge": -0.6, "hydrogen_bonds_accepted": 1, "angle_from_the_leaving_atom": 94}, {"atoms": "Si2–F4", "group": "F", "length_ang": 1.625, "bond_order": 0.62, "charge": -0.58, "hydrogen_bonds_accepted": 0, "angle_from_the_leaving_atom": 122}, {"atoms": "Si2–O10", "group": "OH₂", "length_ang": 1.775, "bond_order": 0.5, "charge": -0.67, "hydrogen_bonds_accepted": 0, "angle_from_the_leaving_atom": 122}], "other_changing_bonds": [{"atoms": "O12–H25", "length_ang": 3.148, "bond_order": 0}], "other_imaginary_modes_counted_as_real_per_cm": ["18i"]}, {"point": "intermediate 2", "what": "an adduct", "molecules": "Si₃H₇NOF₃⁻ + H₂O₂ + H₃O⁺ + H₂O", "free_energy_at_25_C_kJ_per_mol": {"ωB97M-V": 16.5, "PBE0-D3(BJ)": 16.3, "r²SCAN-D4": 11.0, "LC-ωPBE-D3(BJ)": 15.0, "ωB97M-V in C-PCM": 30.4}, "energy_without_thermal_terms_by_ωB97M-V_kJ_per_mol": -50.1, "centre": "Si2", "centre's_charge": 1.96, "centre's_neighbours": [{"atoms": "Si2–N5", "group": "N(Si)(Si), which leaves", "length_ang": 1.739, "bond_order": 0.73, "charge": -1.33, "hydrogen_bonds_accepted": 0}, {"atoms": "Si2–F1", "group": "F", "length_ang": 1.639, "bond_order": 0.6, "charge": -0.6, "hydrogen_bonds_accepted": 0, "angle_from_the_leaving_atom": 120}, {"atoms": "Si2–F3", "group": "F", "length_ang": 1.734, "bond_order": 0.45, "charge": -0.59, "hydrogen_bonds_accepted": 1, "angle_from_the_leaving_atom": 91}, {"atoms": "Si2–F4", "group": "F", "length_ang": 1.705, "bond_order": 0.5, "charge": -0.63, "hydrogen_bonds_accepted": 0, "angle_from_the_leaving_atom": 93}, {"atoms": "Si2–O12", "group": "OH", "length_ang": 1.688, "bond_order": 0.66, "charge": -0.84, "hydrogen_bonds_accepted": 1, "angle_from_the_leaving_atom": 123}]}, {"point": "saddle 3", "what": "Between the two ends of its descents, H24 moves from O11 to N5.", "unstable_mode_per_cm": "1003i", "that_mode_mostly_changes": ["N5–H24", "O11–H24"], "free_energy_at_25_C_kJ_per_mol": {"ωB97M-V": 40.7, "PBE0-D3(BJ)": 37.3, "r²SCAN-D4": 28.9, "LC-ωPBE-D3(BJ)": 35.0, "ωB97M-V in C-PCM": 50.0}, "energy_without_thermal_terms_by_ωB97M-V_kJ_per_mol": -20.8, "centre": "Si2", "centre's_charge": 1.97, "centre's_neighbours": [{"atoms": "Si2–N5", "group": "NH(Si)(Si), which leaves", "length_ang": 1.817, "bond_order": 0.59, "charge": -1.22, "hydrogen_bonds_accepted": 0}, {"atoms": "Si2–F1", "group": "F", "length_ang": 1.63, "bond_order": 0.62, "charge": -0.59, "hydrogen_bonds_accepted": 0, "angle_from_the_leaving_atom": 118}, {"atoms": "Si2–F3", "group": "F", "length_ang": 1.697, "bond_order": 0.51, "charge": -0.62, "hydrogen_bonds_accepted": 0, "angle_from_the_leaving_atom": 91}, {"atoms": "Si2–F4", "group": "F", "length_ang": 1.706, "bond_order": 0.48, "charge": -0.62, "hydrogen_bonds_accepted": 1, "angle_from_the_leaving_atom": 89}, {"atoms": "Si2–O12", "group": "OH", "length_ang": 1.666, "bond_order": 0.71, "charge": -0.86, "hydrogen_bonds_accepted": 1, "angle_from_the_leaving_atom": 119}], "other_changing_bonds": [{"atoms": "N5–H24", "length_ang": 1.279, "bond_order": 0.44}, {"atoms": "O11–H24", "length_ang": 1.253, "bond_order": 0.39}]}, {"point": "intermediate 3", "what": "an adduct", "molecules": "Si₃H₈NOF₃ + H₂O₂ + 2 H₂O", "free_energy_at_25_C_kJ_per_mol": {"ωB97M-V": 10.0, "PBE0-D3(BJ)": 13.4, "r²SCAN-D4": 7.1, "LC-ωPBE-D3(BJ)": 8.6, "ωB97M-V in C-PCM": 15.2}, "energy_without_thermal_terms_by_ωB97M-V_kJ_per_mol": -52.3, "centre": "Si2", "centre's_charge": 1.99, "centre's_neighbours": [{"atoms": "Si2–N5", "group": "NH(Si)(Si), which leaves", "length_ang": 1.992, "bond_order": 0.43, "charge": -1.11, "hydrogen_bonds_accepted": 0}, {"atoms": "Si2–F1", "group": "F", "length_ang": 1.64, "bond_order": 0.57, "charge": -0.57, "hydrogen_bonds_accepted": 1, "angle_from_the_leaving_atom": 87}, {"atoms": "Si2–F3", "group": "F", "length_ang": 1.632, "bond_order": 0.59, "charge": -0.58, "hydrogen_bonds_accepted": 0, "angle_from_the_leaving_atom": 86}, {"atoms": "Si2–F4", "group": "F", "length_ang": 1.665, "bond_order": 0.57, "charge": -0.62, "hydrogen_bonds_accepted": 0, "angle_from_the_leaving_atom": 176}, {"atoms": "Si2–O10", "group": "OH", "length_ang": 1.638, "bond_order": 0.75, "charge": -0.9, "hydrogen_bonds_accepted": 1, "angle_from_the_leaving_atom": 88}]}, {"point": "saddle 4", "what": "Between the two ends of its descents, Si2–O9 forms.", "unstable_mode_per_cm": "69i", "that_mode_mostly_changes": ["Si2–O9"], "free_energy_at_25_C_kJ_per_mol": {"ωB97M-V": 32.8, "PBE0-D3(BJ)": 42.7, "r²SCAN-D4": 33.1, "LC-ωPBE-D3(BJ)": 35.3, "ωB97M-V in C-PCM": 36.5}, "energy_without_thermal_terms_by_ωB97M-V_kJ_per_mol": -39.9, "centre": "Si2", "centre's_charge": 1.96, "centre's_neighbours": [{"atoms": "Si2–N5", "group": "NH(Si)(Si), which leaves", "length_ang": 1.959, "bond_order": 0.46, "charge": -1.1, "hydrogen_bonds_accepted": 0}, {"atoms": "Si2–F1", "group": "F", "length_ang": 1.635, "bond_order": 0.57, "charge": -0.6, "hydrogen_bonds_accepted": 0, "angle_from_the_leaving_atom": 92}, {"atoms": "Si2–F3", "group": "F", "length_ang": 1.662, "bond_order": 0.57, "charge": -0.61, "hydrogen_bonds_accepted": 0, "angle_from_the_leaving_atom": 172}, {"atoms": "Si2–F4", "group": "F", "length_ang": 1.655, "bond_order": 0.56, "charge": -0.59, "hydrogen_bonds_accepted": 1, "angle_from_the_leaving_atom": 87}, {"atoms": "Si2–O9", "group": "OH(O)", "length_ang": 2.576, "bond_order": 0.12, "charge": -0.41, "hydrogen_bonds_accepted": 0, "angle_from_the_leaving_atom": 86}, {"atoms": "Si2–O11", "group": "OH", "length_ang": 1.679, "bond_order": 0.67, "charge": -0.87, "hydrogen_bonds_accepted": 1, "angle_from_the_leaving_atom": 86}]}, {"point": "intermediate 4", "what": "an adduct", "molecules": "Si₃H₁₀NO₃F₃ + 2 H₂O", "free_energy_at_25_C_kJ_per_mol": {"ωB97M-V": 25.0, "PBE0-D3(BJ)": 32.8, "r²SCAN-D4": 18.8, "LC-ωPBE-D3(BJ)": 23.7, "ωB97M-V in C-PCM": 26.4}, "energy_without_thermal_terms_by_ωB97M-V_kJ_per_mol": -49.1, "centre": "Si2", "centre's_charge": 1.92, "centre's_neighbours": [{"atoms": "Si2–N5", "group": "NH(Si)(Si), which leaves", "length_ang": 1.977, "bond_order": 0.43, "charge": -1.09, "hydrogen_bonds_accepted": 0}, {"atoms": "Si2–F1", "group": "F", "length_ang": 1.662, "bond_order": 0.55, "charge": -0.62, "hydrogen_bonds_accepted": 0, "angle_from_the_leaving_atom": 90}, {"atoms": "Si2–F3", "group": "F", "length_ang": 1.691, "bond_order": 0.53, "charge": -0.6, "hydrogen_bonds_accepted": 1, "angle_from_the_leaving_atom": 176}, {"atoms": "Si2–F4", "group": "F", "length_ang": 1.671, "bond_order": 0.53, "charge": -0.62, "hydrogen_bonds_accepted": 0, "angle_from_the_leaving_atom": 87}, {"atoms": "Si2–O9", "group": "OH(O)", "length_ang": 1.966, "bond_order": 0.35, "charge": -0.38, "hydrogen_bonds_accepted": 0, "angle_from_the_leaving_atom": 86}, {"atoms": "Si2–O11", "group": "OH", "length_ang": 1.716, "bond_order": 0.59, "charge": -0.88, "hydrogen_bonds_accepted": 1, "angle_from_the_leaving_atom": 87}]}, {"point": "saddle 5", "what": "Between the two ends of its descents, H21 moves from O10 to O12, H23 moves from O8 to O11 and H24 moves from O11 to O10.", "unstable_mode_per_cm": "616i", "that_mode_mostly_changes": ["O10–H24", "O11–H24"], "free_energy_at_25_C_kJ_per_mol": {"ωB97M-V": 33.1, "PBE0-D3(BJ)": 36.5, "r²SCAN-D4": 17.9, "LC-ωPBE-D3(BJ)": 29.2, "ωB97M-V in C-PCM": 41.3}, "energy_without_thermal_terms_by_ωB97M-V_kJ_per_mol": -37.8, "centre": "Si2", "centre's_charge": 1.9, "centre's_neighbours": [{"atoms": "Si2–N5", "group": "NH(Si)(Si), which leaves", "length_ang": 2.004, "bond_order": 0.41, "charge": -1.08, "hydrogen_bonds_accepted": 0}, {"atoms": "Si2–F1", "group": "F", "length_ang": 1.7, "bond_order": 0.5, "charge": -0.62, "hydrogen_bonds_accepted": 0, "angle_from_the_leaving_atom": 88}, {"atoms": "Si2–F3", "group": "F", "length_ang": 1.688, "bond_order": 0.51, "charge": -0.64, "hydrogen_bonds_accepted": 0, "angle_from_the_leaving_atom": 87}, {"atoms": "Si2–F4", "group": "F", "length_ang": 1.702, "bond_order": 0.51, "charge": -0.61, "hydrogen_bonds_accepted": 0, "angle_from_the_leaving_atom": 88}, {"atoms": "Si2–O8", "group": "O(O)", "length_ang": 1.804, "bond_order": 0.52, "charge": -0.5, "hydrogen_bonds_accepted": 1, "angle_from_the_leaving_atom": 180}, {"atoms": "Si2–O12", "group": "OH", "length_ang": 1.739, "bond_order": 0.55, "charge": -0.85, "hydrogen_bonds_accepted": 1, "angle_from_the_leaving_atom": 91}], "other_changing_bonds": [{"atoms": "O8–H23", "length_ang": 1.544, "bond_order": 0.17}, {"atoms": "O10–H21", "length_ang": 1.024, "bond_order": 0.66}, {"atoms": "O10–H24", "length_ang": 1.222, "bond_order": 0.41}, {"atoms": "O11–H23", "length_ang": 1.026, "bond_order": 0.66}, {"atoms": "O11–H24", "length_ang": 1.201, "bond_order": 0.43}, {"atoms": "O12–H21", "length_ang": 1.553, "bond_order": 0.17}]}, {"point": "intermediate 5", "what": "an adduct", "molecules": "Si₃H₁₀NO₃F₃ + 2 H₂O", "free_energy_at_25_C_kJ_per_mol": {"ωB97M-V": 10.7, "PBE0-D3(BJ)": 21.5, "r²SCAN-D4": 5.9, "LC-ωPBE-D3(BJ)": 10.9, "ωB97M-V in C-PCM": 15.3}, "energy_without_thermal_terms_by_ωB97M-V_kJ_per_mol": -62.7, "centre": "Si2", "centre's_charge": 1.92, "centre's_neighbours": [{"atoms": "Si2–N5", "group": "NH(Si)(Si), which leaves", "length_ang": 1.968, "bond_order": 0.44, "charge": -1.08, "hydrogen_bonds_accepted": 0}, {"atoms": "Si2–F1", "group": "F", "length_ang": 1.676, "bond_order": 0.53, "charge": -0.63, "hydrogen_bonds_accepted": 0, "angle_from_the_leaving_atom": 91}, {"atoms": "Si2–F3", "group": "F", "length_ang": 1.674, "bond_order": 0.54, "charge": -0.63, "hydrogen_bonds_accepted": 0, "angle_from_the_leaving_atom": 90}, {"atoms": "Si2–F4", "group": "F", "length_ang": 1.679, "bond_order": 0.51, "charge": -0.62, "hydrogen_bonds_accepted": 0, "angle_from_the_leaving_atom": 90}, {"atoms": "Si2–O9", "group": "O(O)", "length_ang": 1.794, "bond_order": 0.5, "charge": -0.52, "hydrogen_bonds_accepted": 1, "angle_from_the_leaving_atom": 86}, {"atoms": "Si2–O11", "group": "OH₂", "length_ang": 1.835, "bond_order": 0.46, "charge": -0.69, "hydrogen_bonds_accepted": 0, "angle_from_the_leaving_atom": 179}]}, {"point": "saddle 6", "what": "Between the two ends of its descents, Si2–N5 breaks and H23 moves from O11 to O10.", "unstable_mode_per_cm": "72i", "that_mode_mostly_changes": ["Si2–N5"], "free_energy_at_25_C_kJ_per_mol": {"ωB97M-V": 34.7, "PBE0-D3(BJ)": 42.6, "r²SCAN-D4": 22.8, "LC-ωPBE-D3(BJ)": 39.0, "ωB97M-V in C-PCM": 45.6}, "energy_without_thermal_terms_by_ωB97M-V_kJ_per_mol": -33.3, "centre": "Si2", "centre's_charge": 1.97, "centre's_neighbours": [{"atoms": "Si2–N5", "group": "NH(Si)(Si), which leaves", "length_ang": 2.685, "bond_order": 0.12, "charge": -1.15, "hydrogen_bonds_accepted": 0}, {"atoms": "Si2–F1", "group": "F", "length_ang": 1.658, "bond_order": 0.56, "charge": -0.61, "hydrogen_bonds_accepted": 0, "angle_from_the_leaving_atom": 77}, {"atoms": "Si2–F3", "group": "F", "length_ang": 1.666, "bond_order": 0.56, "charge": -0.62, "hydrogen_bonds_accepted": 0, "angle_from_the_leaving_atom": 82}, {"atoms": "Si2–F4", "group": "F", "length_ang": 1.663, "bond_order": 0.54, "charge": -0.61, "hydrogen_bonds_accepted": 0, "angle_from_the_leaving_atom": 78}, {"atoms": "Si2–O9", "group": "O(O)", "length_ang": 1.766, "bond_order": 0.54, "charge": -0.52, "hydrogen_bonds_accepted": 1, "angle_from_the_leaving_atom": 84}, {"atoms": "Si2–O11", "group": "OH", "length_ang": 1.696, "bond_order": 0.63, "charge": -0.85, "hydrogen_bonds_accepted": 1, "angle_from_the_leaving_atom": 180}], "other_changing_bonds": [{"atoms": "O10–H23", "length_ang": 1.042, "bond_order": 0.62}, {"atoms": "O11–H23", "length_ang": 1.491, "bond_order": 0.2}]}, {"point": "the products' complex", "molecules": "SiH₂O₃F₃⁻ + Si₂H₈N⁺ + 2 H₂O", "free_energy_at_25_C_kJ_per_mol": {"ωB97M-V": 1.7, "PBE0-D3(BJ)": 3.8, "r²SCAN-D4": -7.5, "LC-ωPBE-D3(BJ)": 1.4, "ωB97M-V in C-PCM": 3.2}, "energy_without_thermal_terms_by_ωB97M-V_kJ_per_mol": -58.7, "centre": "Si2", "centre's_charge": 1.99, "centre's_neighbours": [{"atoms": "Si2–N5", "group": "NH₂(Si)(Si), which leaves", "length_ang": 3.696, "bond_order": 0, "charge": -0.96, "hydrogen_bonds_accepted": 0}, {"atoms": "Si2–F1", "group": "F", "length_ang": 1.686, "bond_order": 0.51, "charge": -0.63, "hydrogen_bonds_accepted": 0}, {"atoms": "Si2–F3", "group": "F", "length_ang": 1.634, "bond_order": 0.6, "charge": -0.6, "hydrogen_bonds_accepted": 0}, {"atoms": "Si2–F4", "group": "F", "length_ang": 1.705, "bond_order": 0.5, "charge": -0.62, "hydrogen_bonds_accepted": 0}, {"atoms": "Si2–O9", "group": "O(O)", "length_ang": 1.725, "bond_order": 0.61, "charge": -0.53, "hydrogen_bonds_accepted": 1}, {"atoms": "Si2–O11", "group": "OH", "length_ang": 1.651, "bond_order": 0.73, "charge": -0.9, "hydrogen_bonds_accepted": 1}]}], "barrier": {"at_25_C_kJ_per_mol": {"ωB97M-V": 49.9, "PBE0-D3(BJ)": 54.9, "r²SCAN-D4": 50.9, "LC-ωPBE-D3(BJ)": 49.5, "ωB97M-V in C-PCM": 68.0}, "range_over_the_methods_kJ_per_mol": 18.5, "that_range_as_percent_of_ωB97M-V's_barrier": 37, "by_ωB97M-V_it_runs": "from the separate reactants to saddle 2", "its_parts_by_ωB97M-V_kJ_per_mol": {"energy_in_a_vacuum": 19.4, "the_continuum": -30.2, "zero_point_energy": 7.0, "thermal_enthalpy": -0.6, "minus_T_times_entropy": 54.2}, "the_same_rise_by_the_structures'_B3LYP-D4_kJ_per_mol": 58.7}, "rates": [{"celsius": 25, "barrier_by_ωB97M-V_kJ_per_mol": 49.9, "log10_of_the_rate_per_second_with_1_mol_per_L_of_etchant": {"ωB97M-V": 4.1, "PBE0-D3(BJ)": 3.2, "r²SCAN-D4": 3.9, "LC-ωPBE-D3(BJ)": 4.1, "ωB97M-V in C-PCM": 0.9}, "log10_of_the_dilute_rate_constant_from_the_separate_reactants_by_ωB97M-V_L_per_mol_s": 4.1}, {"celsius": 80, "barrier_by_ωB97M-V_kJ_per_mol": 60.4, "log10_of_the_rate_per_second_with_1_mol_per_L_of_etchant": {"ωB97M-V": 3.9, "PBE0-D3(BJ)": 3.2, "r²SCAN-D4": 3.8, "LC-ωPBE-D3(BJ)": 4.0, "ωB97M-V in C-PCM": 1.3}}], "another_path": {"mechanism": "associative: the centre takes a new group, and the bond breaks afterwards", "points": ["the reactants' complex", {"point": "saddle 7", "what": "Between the two ends of its descents, Si2–O9 forms and H20 moves from O9 to O10.", "unstable_mode_per_cm": "78i", "that_mode_mostly_changes": ["Si2–O9"], "free_energy_at_25_C_kJ_per_mol": {"ωB97M-V": 39.7, "PBE0-D3(BJ)": 45.1, "r²SCAN-D4": 36.9, "LC-ωPBE-D3(BJ)": 43.9, "ωB97M-V in C-PCM": 39.8}, "energy_without_thermal_terms_by_ωB97M-V_kJ_per_mol": -20.5, "centre": "Si2", "centre's_charge": 2.01, "centre's_neighbours": [{"atoms": "Si2–N5", "group": "N(Si)(Si), which leaves", "length_ang": 1.692, "bond_order": 0.8, "charge": -1.35, "hydrogen_bonds_accepted": 0}, {"atoms": "Si2–F1", "group": "F", "length_ang": 1.602, "bond_order": 0.64, "charge": -0.57, "hydrogen_bonds_accepted": 0, "angle_from_the_leaving_atom": 121}, {"atoms": "Si2–F3", "group": "F", "length_ang": 1.602, "bond_order": 0.64, "charge": -0.57, "hydrogen_bonds_accepted": 0, "angle_from_the_leaving_atom": 119}, {"atoms": "Si2–F4", "group": "F", "length_ang": 1.631, "bond_order": 0.59, "charge": -0.59, "hydrogen_bonds_accepted": 0, "angle_from_the_leaving_atom": 102}, {"atoms": "Si2–O9", "group": "OH(O)", "length_ang": 2.283, "bond_order": 0.19, "charge": -0.38, "hydrogen_bonds_accepted": 0, "angle_from_the_leaving_atom": 84}], "other_changing_bonds": [{"atoms": "O9–H20", "length_ang": 1.034, "bond_order": 0.64}, {"atoms": "O10–H20", "length_ang": 1.515, "bond_order": 0.2}]}, {"point": "intermediate 6", "what": "an adduct", "molecules": "Si₃H₇NO₂F₃⁻ + H₃O⁺ + 2 H₂O", "free_energy_at_25_C_kJ_per_mol": {"ωB97M-V": 32.3, "PBE0-D3(BJ)": 29.6, "r²SCAN-D4": 19.7, "LC-ωPBE-D3(BJ)": 30.5, "ωB97M-V in C-PCM": 46.8}, "energy_without_thermal_terms_by_ωB97M-V_kJ_per_mol": -37.1, "centre": "Si2", "centre's_charge": 1.94, "centre's_neighbours": [{"atoms": "Si2–N5", "group": "N(Si)(Si), which leaves", "length_ang": 1.734, "bond_order": 0.73, "charge": -1.33, "hydrogen_bonds_accepted": 0}, {"atoms": "Si2–F1", "group": "F", "length_ang": 1.638, "bond_order": 0.6, "charge": -0.6, "hydrogen_bonds_accepted": 0, "angle_from_the_leaving_atom": 119}, {"atoms": "Si2–F3", "group": "F", "length_ang": 1.711, "bond_order": 0.48, "charge": -0.61, "hydrogen_bonds_accepted": 0, "angle_from_the_leaving_atom": 93}, {"atoms": "Si2–F4", "group": "F", "length_ang": 1.691, "bond_order": 0.5, "charge": -0.62, "hydrogen_bonds_accepted": 0, "angle_from_the_leaving_atom": 94}, {"atoms": "Si2–O8", "group": "O(O)", "length_ang": 1.732, "bond_order": 0.61, "charge": -0.51, "hydrogen_bonds_accepted": 1, "angle_from_the_leaving_atom": 123}]}, {"point": "saddle 8", "what": "Between the two ends of its descents, H26 moves from O12 to N5.", "unstable_mode_per_cm": "1015i", "that_mode_mostly_changes": ["N5–H26", "O12–H26"], "free_energy_at_25_C_kJ_per_mol": {"ωB97M-V": 55.0, "PBE0-D3(BJ)": 52.2, "r²SCAN-D4": 41.1, "LC-ωPBE-D3(BJ)": 51.9, "ωB97M-V in C-PCM": 65.8}, "energy_without_thermal_terms_by_ωB97M-V_kJ_per_mol": -8.2, "centre": "Si2", "centre's_charge": 1.96, "centre's_neighbours": [{"atoms": "Si2–N5", "group": "NH(Si)(Si), which leaves", "length_ang": 1.818, "bond_order": 0.59, "charge": -1.22, "hydrogen_bonds_accepted": 0}, {"atoms": "Si2–F1", "group": "F", "length_ang": 1.63, "bond_order": 0.61, "charge": -0.59, "hydrogen_bonds_accepted": 0, "angle_from_the_leaving_atom": 118}, {"atoms": "Si2–F3", "group": "F", "length_ang": 1.672, "bond_order": 0.53, "charge": -0.61, "hydrogen_bonds_accepted": 0, "angle_from_the_leaving_atom": 91}, {"atoms": "Si2–F4", "group": "F", "length_ang": 1.71, "bond_order": 0.47, "charge": -0.6, "hydrogen_bonds_accepted": 1, "angle_from_the_leaving_atom": 89}, {"atoms": "Si2–O9", "group": "O(O)", "length_ang": 1.693, "bond_order": 0.69, "charge": -0.56, "hydrogen_bonds_accepted": 0, "angle_from_the_leaving_atom": 119}], "other_changing_bonds": [{"atoms": "N5–H26", "length_ang": 1.28, "bond_order": 0.44}, {"atoms": "O12–H26", "length_ang": 1.253, "bond_order": 0.39}]}, {"point": "intermediate 7", "what": "an adduct", "molecules": "Si₃H₈NO₂F₃ + 3 H₂O", "free_energy_at_25_C_kJ_per_mol": {"ωB97M-V": 31.7, "PBE0-D3(BJ)": 34.3, "r²SCAN-D4": 27.8, "LC-ωPBE-D3(BJ)": 31.3, "ωB97M-V in C-PCM": 31.5}, "energy_without_thermal_terms_by_ωB97M-V_kJ_per_mol": -31.2, "centre": "Si2", "centre's_charge": 1.99, "centre's_neighbours": [{"atoms": "Si2–N5", "group": "NH(Si)(Si), which leaves", "length_ang": 1.971, "bond_order": 0.44, "charge": -1.11, "hydrogen_bonds_accepted": 0}, {"atoms": "Si2–F1", "group": "F", "length_ang": 1.648, "bond_order": 0.59, "charge": -0.61, "hydrogen_bonds_accepted": 0, "angle_from_the_leaving_atom": 179}, {"atoms": "Si2–F3", "group": "F", "length_ang": 1.625, "bond_order": 0.6, "charge": -0.59, "hydrogen_bonds_accepted": 0, "angle_from_the_leaving_atom": 88}, {"atoms": "Si2–F4", "group": "F", "length_ang": 1.629, "bond_order": 0.59, "charge": -0.58, "hydrogen_bonds_accepted": 0, "angle_from_the_leaving_atom": 88}, {"atoms": "Si2–O9", "group": "O(O)", "length_ang": 1.677, "bond_order": 0.68, "charge": -0.55, "hydrogen_bonds_accepted": 0, "angle_from_the_leaving_atom": 82}]}, {"point": "saddle 9", "what": "Between the two ends of its descents, Si2–N5 breaks.", "unstable_mode_per_cm": "102i", "that_mode_mostly_changes": ["Si2–N5"], "free_energy_at_25_C_kJ_per_mol": {"ωB97M-V": 43.8, "PBE0-D3(BJ)": 48.8, "r²SCAN-D4": 37.7, "LC-ωPBE-D3(BJ)": 51.2, "ωB97M-V in C-PCM": 41.7}, "energy_without_thermal_terms_by_ωB97M-V_kJ_per_mol": -8.9, "centre": "Si2", "centre's_charge": 2.09, "centre's_neighbours": [{"atoms": "Si2–N5", "group": "NH(Si)(Si), which leaves", "length_ang": 2.612, "bond_order": 0.14, "charge": -1.16, "hydrogen_bonds_accepted": 0}, {"atoms": "Si2–F1", "group": "F", "length_ang": 1.588, "bond_order": 0.66, "charge": -0.56, "hydrogen_bonds_accepted": 0, "angle_from_the_leaving_atom": 78}, {"atoms": "Si2–F3", "group": "F", "length_ang": 1.588, "bond_order": 0.65, "charge": -0.56, "hydrogen_bonds_accepted": 0, "angle_from_the_leaving_atom": 78}, {"atoms": "Si2–F4", "group": "F", "length_ang": 1.604, "bond_order": 0.64, "charge": -0.58, "hydrogen_bonds_accepted": 0, "angle_from_the_leaving_atom": 177}, {"atoms": "Si2–O9", "group": "O(O)", "length_ang": 1.642, "bond_order": 0.71, "charge": -0.56, "hydrogen_bonds_accepted": 0, "angle_from_the_leaving_atom": 77}]}, "the products' complex"], "barrier_at_25_C_kJ_per_mol": {"ωB97M-V": 55.0, "PBE0-D3(BJ)": 52.2, "r²SCAN-D4": 41.1, "LC-ωPBE-D3(BJ)": 51.9, "ωB97M-V in C-PCM": 65.8}}, "a_third_path": {"mechanism": "associative: the centre takes a new group, and the bond breaks afterwards", "points": ["the reactants' complex", "saddle 7", "intermediate 6", "saddle 8", "intermediate 7", {"point": "saddle 10", "what": "Between the two ends of its descents, Si2–O12 forms.", "unstable_mode_per_cm": "72i", "that_mode_mostly_changes": ["Si2–O12"], "free_energy_at_25_C_kJ_per_mol": {"ωB97M-V": 46.8, "PBE0-D3(BJ)": 56.4, "r²SCAN-D4": 44.4, "LC-ωPBE-D3(BJ)": 50.9, "ωB97M-V in C-PCM": 48.0}, "energy_without_thermal_terms_by_ωB97M-V_kJ_per_mol": -21.2, "centre": "Si2", "centre's_charge": 1.96, "centre's_neighbours": [{"atoms": "Si2–N5", "group": "NH(Si)(Si), which leaves", "length_ang": 1.96, "bond_order": 0.45, "charge": -1.1, "hydrogen_bonds_accepted": 0}, {"atoms": "Si2–F1", "group": "F", "length_ang": 1.646, "bond_order": 0.59, "charge": -0.6, "hydrogen_bonds_accepted": 0, "angle_from_the_leaving_atom": 170}, {"atoms": "Si2–F3", "group": "F", "length_ang": 1.63, "bond_order": 0.58, "charge": -0.59, "hydrogen_bonds_accepted": 0, "angle_from_the_leaving_atom": 93}, {"atoms": "Si2–F4", "group": "F", "length_ang": 1.647, "bond_order": 0.57, "charge": -0.58, "hydrogen_bonds_accepted": 0, "angle_from_the_leaving_atom": 87}, {"atoms": "Si2–O8", "group": "O(O)", "length_ang": 1.699, "bond_order": 0.66, "charge": -0.57, "hydrogen_bonds_accepted": 0, "angle_from_the_leaving_atom": 82}, {"atoms": "Si2–O12", "group": "OH₂", "length_ang": 2.824, "bond_order": 0.07, "charge": -0.74, "hydrogen_bonds_accepted": 1, "angle_from_the_leaving_atom": 85}]}, "intermediate 5", "saddle 6", "the products' complex"], "barrier_at_25_C_kJ_per_mol": {"ωB97M-V": 55.0, "PBE0-D3(BJ)": 56.4, "r²SCAN-D4": 44.4, "LC-ωPBE-D3(BJ)": 51.9, "ωB97M-V in C-PCM": 65.8}}, "net_reaction": {"about": "That bond's reaction with the neutral reagent, between separate molecules in the continuum with no explicit water, each at 1 mol/L but for water, which is pure. Against eight measured equilibria, ωB97M-V's net reactions are 28 kJ/mol (109%) too favourable for the four in which HF replaces a borate's OH, and 6 (47%) off on average for the rest.", "smiles": "F[Si](F)(F)N([SiH3])[SiH3] + OO >> OO[Si](F)(F)F + [SiH3]N[SiH3]", "free_energy_at_25_C_kJ_per_mol": {"ωB97M-V": 2.9, "PBE0-D3(BJ)": 6.2, "r²SCAN-D4": -3.1, "LC-ωPBE-D3(BJ)": 10.9, "CCSD(T)": 0.7, "ωB97M-V in C-PCM": -1.8}, "energy_without_thermal_terms_by_ωB97M-V_kJ_per_mol": 9.8}, "other_saddles_or_held_points": {"about": "These are the structures' own B3LYP-D4 energies, with no thermal terms, above the reactants' complex. None is on the paths above.", "list": [{"between": ["intermediate 4", "an adduct"], "is_a_saddle": true, "energy_kJ_per_mol": -13.3, "changing_bonds_ang": ["O–H 1.20", "O–H 1.22"]}, {"between": ["intermediate 5", "an adduct"], "is_a_saddle": true, "energy_kJ_per_mol": -10.5, "changing_bonds_ang": ["O–H 1.26", "O–H 1.02", "O–H 1.57", "O–H 1.17"]}, {"between": ["the products' complex", "an adduct"], "is_a_saddle": true, "energy_kJ_per_mol": -0.6, "changing_bonds_ang": ["Si–N 2.68"]}, {"between": ["the products' complex", "intermediate 4"], "is_a_saddle": true, "energy_kJ_per_mol": 4.2, "changing_bonds_ang": ["Si–N 2.55", "O–H 1.39", "O–H 1.08"]}, {"between": ["intermediate 2", "an adduct"], "is_a_saddle": true, "energy_kJ_per_mol": 4.7, "changing_bonds_ang": ["Si–O 2.85", "O–H 1.07", "O–H 1.42"]}]}, "starts_in_the_search": 9875, "series": ["Si–N(SiH₃)₂, with NH₂ or F on the centre, in which what changes is the number of F groups on the centre", "SiF₃ bound to N, in which what changes is the group that leaves", "SiF₃ bound to SiH₃ through a bridge, in which what changes is the bridge", "SiF₃–N(SiH₃)₂ with each etchant"], "structures_ang": {"the separate cluster": ["F -1.927 -1.935 0.408", "Si -1.650 -0.385 0.175", "F -2.467 0.034 -1.125", "F -2.358 0.335 1.406", "N -0.030 0.000 -0.006", "Si 1.137 -0.373 1.275", "Si 0.601 0.782 -1.466", "H 1.771 0.876 1.752", "H 2.174 -1.291 0.753", "H 0.373 -1.018 2.368", "H 2.046 0.982 -1.212", "H 0.401 -0.089 -2.646", "H -0.073 2.082 -1.682"], "the reactants' complex": ["F 1.515 -0.916 1.995", "Si 1.259 -1.280 0.470", "F 2.492 -2.212 0.052", "F 1.516 0.036 -0.386", "N -0.188 -2.081 0.185", "Si -0.431 -2.953 -1.338", "Si -1.530 -2.197 1.333", "O -1.742 1.443 0.814", "O -0.686 0.770 1.527", "O 1.191 2.681 1.534", "O -0.913 1.456 -1.746", "O 1.313 3.055 -1.226", "H -1.831 -2.735 -1.767", "H 0.517 -2.399 -2.332", "H -0.189 -4.402 -1.157", "H -2.054 -3.579 1.187", "H -2.618 -1.257 0.997", "H -1.042 -1.991 2.710", "H -1.454 1.375 -0.140", "H 0.004 1.488 1.611", "H 1.270 2.892 0.574", "H 0.929 3.513 1.956", "H -0.092 1.991 -1.652", "H -0.613 0.590 -2.063", "H 2.153 2.741 -1.597", "H 1.227 3.969 -1.543"], "saddle 1": ["F 2.744 -1.018 -0.579", "Si 1.256 -0.737 -1.087", "F 0.954 0.808 -1.402", "F 1.440 -1.223 -2.632", "N -0.016 -1.711 -0.548", "Si -0.178 -2.350 1.081", "Si -1.245 -2.220 -1.708", "O -0.962 1.575 1.709", "O -0.669 2.982 1.831", "O 1.849 3.016 0.801", "O -1.988 1.358 -0.740", "O 1.273 0.226 1.036", "H -0.885 -3.647 0.944", "H -0.985 -1.468 1.955", "H 1.153 -2.585 1.681", "H -0.887 -3.507 -2.351", "H -2.513 -2.389 -0.960", "H -1.408 -1.175 -2.742", "H -1.404 1.513 0.813", "H 0.246 3.054 1.442", "H 1.887 3.355 -0.107", "H 1.907 2.044 0.710", "H -2.604 2.063 -0.995", "H -1.229 1.462 -1.337", "H 0.463 0.668 1.404", "H 1.802 -0.097 1.782"], "intermediate 1": ["F 1.470 1.232 1.431", "Si 0.860 0.178 0.341", "F -0.617 0.160 1.218", "F 2.235 0.350 -0.620", "N 1.075 -1.527 0.543", "Si -0.157 -2.473 1.355", "Si 2.531 -2.279 -0.079", "O -2.967 2.537 1.486", "O -2.334 1.782 2.533", "O 0.869 1.580 -3.221", "O -2.505 1.317 -0.955", "O -0.046 0.867 -0.952", "H -0.317 -2.102 2.782", "H -1.473 -2.378 0.680", "H 0.267 -3.893 1.306", "H 2.604 -2.249 -1.560", "H 3.760 -1.665 0.478", "H 2.514 -3.702 0.340", "H -2.483 3.384 1.498", "H -1.688 1.224 2.040", "H 1.426 0.898 -3.631", "H 0.371 1.138 -1.851", "H -1.085 1.031 -0.931", "H -3.017 0.492 -0.989", "H 1.444 2.360 -3.149", "H -2.738 1.739 -0.094"], "saddle 2": ["F 1.368 2.359 -0.154", "Si 1.524 0.794 0.430", "F 1.460 -0.696 1.250", "F 2.839 1.209 1.290", "N 1.653 0.070 -1.125", "Si 1.592 1.092 -2.554", "Si 1.849 -1.670 -1.267", "O -1.324 -0.760 2.499", "O -0.781 -2.035 2.128", "O -0.048 1.087 1.200", "O -3.700 -0.504 0.938", "O -2.622 0.968 -1.174", "H 0.303 1.817 -2.657", "H 1.714 0.208 -3.737", "H 2.706 2.068 -2.593", "H 3.034 -2.152 -0.519", "H 2.051 -1.983 -2.701", "H 0.650 -2.406 -0.800", "H -1.216 -0.728 3.470", "H 0.112 -1.784 1.800", "H -0.569 0.404 1.742", "H -1.661 0.913 -1.068", "H -2.985 -0.601 1.598", "H -4.399 -0.015 1.398", "H -0.566 1.893 1.023", "H -2.985 0.452 -0.417"], "intermediate 2": ["F 1.370 -1.416 2.254", "Si 1.241 -0.681 0.794", "F -0.432 -0.388 1.141", "F 2.913 -0.896 0.539", "N 0.823 -1.617 -0.610", "Si -0.839 -2.073 -0.892", "Si 2.087 -2.084 -1.726", "O -2.022 2.159 2.529", "O -1.542 0.967 3.172", "O -0.434 2.670 0.465", "O -1.653 1.972 -1.678", "O 1.440 0.995 0.770", "H -0.859 -3.033 -2.024", "H -1.452 -2.749 0.275", "H -1.703 -0.929 -1.284", "H 2.877 -0.920 -2.195", "H 3.011 -3.105 -1.173", "H 1.432 -2.680 -2.918", "H -2.936 1.932 2.273", "H -1.122 0.466 2.428", "H -1.069 2.520 1.228", "H 0.348 2.007 0.594", "H -0.920 2.400 -0.399", "H -1.135 2.168 -2.475", "H 2.340 1.310 0.593", "H -1.764 1.005 -1.682"], "saddle 3": ["F 0.435 3.043 -0.875", "Si 0.395 1.580 -0.156", "F -0.628 2.207 1.045", "F 1.415 0.971 -1.379", "N -0.888 0.406 -0.681", "Si -0.945 0.133 -2.467", "Si -2.489 0.521 0.142", "O 2.602 -1.517 -0.633", "O 3.314 -0.846 0.424", "O -0.069 -1.530 2.827", "O 0.029 -1.787 0.190", "O 1.523 1.105 0.975", "H -2.331 -0.285 -2.776", "H -0.006 -0.946 -2.825", "H -0.648 1.389 -3.181", "H -3.313 -0.564 -0.438", "H -2.320 0.262 1.585", "H -3.128 1.822 -0.136", "H 2.488 -0.818 -1.310", "H -0.727 -0.838 3.004", "H 0.982 -1.819 -0.086", "H 0.762 -1.173 3.177", "H 0.026 -1.728 1.193", "H -0.424 -0.702 -0.244", "H 2.665 -0.150 0.724", "H 1.283 1.265 1.900"], "intermediate 3": ["F 0.934 1.675 0.546", "Si 1.130 0.060 0.749", "F 2.568 -0.571 0.307", "F 1.664 0.279 2.311", "N 0.611 -0.129 -1.165", "Si 0.957 -1.776 -1.838", "Si 1.213 1.205 -2.238", "O -2.672 -0.615 0.102", "O -2.263 0.261 -0.969", "O -0.159 -0.872 1.141", "O -1.874 2.625 0.236", "O -0.677 -1.570 3.662", "H -0.068 -2.041 -2.869", "H 0.893 -2.773 -0.754", "H 2.303 -1.717 -2.443", "H 1.185 0.682 -3.623", "H 2.596 1.526 -1.841", "H 0.297 2.352 -2.103", "H -1.806 -0.824 0.536", "H -2.321 2.709 1.093", "H -2.212 1.155 -0.523", "H -0.289 -1.100 2.105", "H -0.928 2.560 0.456", "H -0.428 -0.022 -1.158", "H -0.590 -0.835 4.291", "H -0.061 -2.244 3.989"], "saddle 4": ["F 1.392 1.481 1.968", "Si -0.021 0.798 1.509", "F -0.751 0.847 3.000", "F 0.291 -0.815 1.713", "N 0.622 0.571 -0.327", "Si 2.367 0.062 -0.453", "Si 0.295 1.986 -1.429", "O -3.068 0.447 0.144", "O -2.130 -0.466 0.743", "O -0.910 -1.723 -1.246", "O -0.983 2.031 0.898", "O 0.542 -3.347 0.368", "H 3.155 1.309 -0.526", "H 2.484 -0.706 -1.709", "H 2.749 -0.759 0.706", "H 0.806 3.222 -0.814", "H -1.126 2.018 -1.810", "H 1.108 1.687 -2.636", "H -2.548 1.281 0.193", "H -1.271 -2.048 -2.084", "H -1.827 -1.012 -0.037", "H 0.518 -2.644 1.041", "H -0.427 -2.473 -0.817", "H -1.437 2.576 1.560", "H 0.090 -4.101 0.778", "H 0.082 -0.223 -0.735"], "intermediate 4": ["F 1.093 -2.261 0.712", "Si 0.383 -0.772 0.511", "F -0.146 -0.683 2.114", "F -1.086 -1.398 0.017", "N 0.921 -0.765 -1.392", "Si 2.725 -0.610 -1.601", "Si -0.014 0.319 -2.517", "O 0.104 2.123 0.603", "O -0.531 0.925 0.122", "O -2.879 1.138 0.871", "O 1.772 0.190 0.811", "O -2.794 -0.668 2.846", "H 3.086 0.817 -1.548", "H 2.977 -1.114 -2.974", "H 3.448 -1.457 -0.642", "H 0.425 1.708 -2.299", "H -1.459 0.109 -2.341", "H 0.389 -0.112 -3.877", "H 0.994 1.736 0.827", "H -2.966 0.533 1.660", "H -1.829 -0.780 2.724", "H -3.054 2.035 1.199", "H -1.551 1.020 0.454", "H 2.205 0.034 1.663", "H -2.900 -0.346 3.754", "H 0.686 -1.722 -1.696"], "saddle 5": ["F -2.100 0.063 0.371", "Si -0.455 0.491 0.362", "F 1.204 0.792 0.439", "F -0.665 1.309 1.839", "N -0.100 -1.180 1.410", "Si 0.814 -2.420 0.453", "Si -1.561 -1.843 2.251", "O -0.774 2.000 -0.574", "O -1.393 3.103 0.131", "O 1.549 0.512 -2.804", "O 1.053 2.790 -2.184", "O -0.196 -0.358 -1.134", "H 1.985 -1.822 -0.206", "H -0.122 -3.081 -0.474", "H 1.275 -3.415 1.453", "H -1.051 -2.859 3.204", "H -2.250 -0.777 2.996", "H -2.412 -2.508 1.249", "H 1.786 3.214 -1.707", "H -1.171 2.911 1.065", "H 0.894 0.070 -2.154", "H 2.441 0.234 -2.538", "H 0.328 2.577 -1.489", "H 1.393 1.694 -2.535", "H 0.541 -0.866 2.154", "H -1.013 -0.631 -1.576"], "intermediate 5": ["F -1.497 -1.756 -0.654", "Si -0.140 -1.101 0.079", "F 0.618 -2.593 0.056", "F 1.182 -0.407 0.847", "N 0.652 -0.691 -1.676", "Si -0.284 0.553 -2.620", "Si 2.436 -0.337 -1.610", "O -2.263 0.619 0.304", "O -0.857 0.542 0.014", "O -0.583 0.276 3.555", "O -0.866 -1.449 1.728", "O 0.043 2.307 1.893", "H 0.166 1.892 -2.202", "H -1.736 0.340 -2.505", "H 0.121 0.325 -4.028", "H 2.622 0.985 -0.990", "H 2.880 -0.291 -3.023", "H 3.124 -1.428 -0.900", "H -2.676 0.294 -0.518", "H -0.240 1.746 1.129", "H -0.325 1.103 3.064", "H 0.165 0.069 4.136", "H -0.737 -0.752 2.493", "H -1.797 -1.726 1.727", "H -0.571 3.057 1.901", "H 0.564 -1.576 -2.199"], "saddle 6": ["F -1.429 -1.701 -0.651", "Si -0.253 -1.103 0.354", "F 0.597 -2.525 0.177", "F 1.161 -0.308 0.719", "N 0.763 -0.642 -2.088", "Si -0.129 0.693 -2.785", "Si 2.511 -0.609 -1.966", "O -2.340 0.616 0.182", "O -0.901 0.532 0.187", "O -0.783 0.364 3.701", "O -0.899 -1.403 1.893", "O -0.328 2.258 2.155", "H 0.345 1.947 -2.161", "H -1.584 0.507 -2.584", "H 0.101 0.795 -4.253", "H 2.905 0.699 -1.399", "H 3.148 -0.734 -3.307", "H 2.998 -1.726 -1.130", "H -2.558 0.478 -0.758", "H -0.499 1.730 1.328", "H -0.584 1.241 3.128", "H -0.022 0.201 4.286", "H -0.825 -0.410 3.004", "H -0.811 -2.310 2.223", "H -1.004 2.954 2.174", "H 0.421 -1.546 -2.431"], "the products' complex": ["F -1.633 -0.391 1.336", "Si -1.842 -0.985 -0.227", "F -3.225 -1.732 0.221", "F -1.941 -1.741 -1.752", "N 1.368 0.165 1.199", "Si 3.113 -0.012 0.706", "Si 0.959 0.252 2.980", "O 0.365 -2.445 -1.001", "O -0.322 -1.748 0.061", "O 0.068 2.252 -0.054", "O -1.934 0.540 -0.852", "O -2.249 0.997 -3.510", "H 3.785 1.233 1.122", "H 3.627 -1.192 1.426", "H 3.112 -0.196 -0.757", "H 2.219 0.639 3.648", "H 0.530 -1.097 3.383", "H -0.080 1.281 3.146", "H -0.322 -2.504 -1.698", "H -1.952 0.261 -4.069", "H 0.956 1.021 0.717", "H -0.695 1.717 -0.387", "H -2.059 0.629 -1.831", "H 0.524 2.566 -0.850", "H -3.185 1.112 -3.739", "H 0.812 -0.624 0.781"], "saddle 7": ["F 0.953 1.246 0.564", "Si 1.239 -0.297 0.886", "F 0.325 -0.853 2.078", "F 2.620 -0.071 1.723", "N 1.725 -1.366 -0.331", "Si 3.363 -1.253 -0.969", "Si 0.736 -2.700 -0.913", "O -0.934 0.315 -1.261", "O -0.816 -0.495 -0.089", "O -2.718 0.205 1.455", "O -1.351 3.064 -0.730", "O -2.203 2.819 1.856", "H 4.312 -2.104 -0.212", "H 3.327 -1.710 -2.379", "H 3.806 0.158 -0.913", "H -0.094 -2.337 -2.084", "H -0.104 -3.245 0.174", "H 1.699 -3.747 -1.343", "H -1.498 -0.226 -1.844", "H -1.606 -0.206 0.512", "H -3.590 0.158 1.035", "H -2.572 1.170 1.662", "H -1.257 2.118 -0.967", "H -2.056 3.399 -1.304", "H -1.447 2.956 2.447", "H -1.860 3.000 0.945"], "intermediate 6": ["F -3.396 -0.697 0.060", "Si -1.811 -0.282 0.059", "F -2.164 0.950 -1.073", "F -1.528 -1.354 1.336", "N -0.721 -1.091 -1.021", "Si 0.154 -2.495 -0.449", "Si -0.504 -0.488 -2.649", "O -1.298 0.916 1.199", "O -1.061 2.270 0.760", "O 1.500 2.147 -0.295", "O 0.692 0.307 2.949", "O 2.527 0.468 1.263", "H 1.006 -2.978 -1.564", "H 1.054 -2.175 0.686", "H -0.742 -3.609 -0.056", "H -1.774 -0.438 -3.412", "H 0.123 0.858 -2.677", "H 0.411 -1.416 -3.357", "H -0.098 0.538 2.398", "H -1.658 2.361 -0.012", "H 1.403 1.840 -1.211", "H 0.578 2.252 0.045", "H 0.764 1.007 3.617", "H 1.785 0.374 2.013", "H 2.629 -0.402 0.836", "H 2.131 1.137 0.554"], "saddle 8": ["F -0.446 -3.060 -1.007", "Si -0.096 -1.681 -0.211", "F -1.387 -1.935 0.821", "F 1.233 -1.443 -1.261", "N -0.829 -0.135 -0.824", "Si -2.441 0.319 -0.151", "Si -0.638 0.127 -2.601", "O 0.660 -1.723 2.392", "O 1.070 -1.616 1.015", "O 2.991 0.703 -0.762", "O 0.326 0.970 2.780", "O 0.688 1.625 0.184", "H -3.469 -0.664 -0.549", "H -2.336 0.478 1.311", "H -2.761 1.635 -0.750", "H -0.666 -1.168 -3.308", "H 0.617 0.862 -2.848", "H -1.795 0.945 -3.028", "H 0.550 -0.769 2.639", "H 1.620 1.385 -0.099", "H 2.595 -0.164 -0.979", "H 3.670 0.509 -0.096", "H 0.858 1.390 3.476", "H -0.597 1.169 3.009", "H 0.640 1.485 1.168", "H -0.056 0.753 -0.323"], "intermediate 7": ["F 2.126 -1.261 -2.143", "Si 1.254 -0.091 -1.378", "F 2.280 -0.035 -0.119", "F 1.550 1.000 -2.552", "N 0.174 1.287 -0.473", "Si 0.929 2.937 -0.476", "Si -1.573 1.321 -0.981", "O -0.309 -2.239 -1.908", "O -0.190 -0.941 -1.301", "O 0.090 0.477 2.267", "O 0.061 -3.576 0.340", "O -1.275 -1.927 2.034", "H 0.504 3.611 -1.718", "H 0.403 3.643 0.711", "H 2.394 2.793 -0.400", "H -1.656 1.141 -2.440", "H -2.341 0.338 -0.201", "H -2.039 2.689 -0.639", "H -0.193 -2.830 -1.102", "H -1.407 -2.281 2.927", "H -0.355 1.124 2.837", "H 0.981 0.384 2.641", "H -0.360 -4.448 0.378", "H -0.426 -3.019 1.002", "H -0.786 -1.082 2.163", "H 0.162 0.985 0.530"], "saddle 9": ["F -1.081 1.486 1.868", "Si -1.424 -0.019 2.242", "F -2.815 -0.546 1.689", "F -1.755 0.137 3.804", "N -0.959 -0.171 -0.324", "Si -2.280 0.560 -1.215", "Si -0.412 -1.790 -0.739", "O 0.788 -0.824 3.166", "O -0.221 -1.134 2.161", "O 2.727 -0.062 1.599", "O 1.618 0.553 -2.895", "O 1.534 1.441 -0.318", "H -2.843 1.698 -0.454", "H -1.831 1.052 -2.544", "H -3.314 -0.483 -1.415", "H 1.018 -1.929 -0.398", "H -1.229 -2.796 -0.022", "H -0.584 -2.034 -2.197", "H 1.561 -0.546 2.567", "H 2.337 0.488 0.872", "H 3.130 -0.823 1.154", "H 1.590 2.407 -0.260", "H 2.214 0.980 -3.529", "H 0.732 0.668 -3.276", "H 1.648 1.215 -1.274", "H -0.151 0.471 -0.263"], "saddle 10": ["F -1.621 2.228 0.773", "Si -0.384 1.150 0.902", "F 0.521 1.986 1.970", "F -1.309 0.191 1.869", "N 0.895 -0.334 0.834", "Si 0.578 -1.685 2.011", "Si 2.640 0.186 0.871", "O 0.221 1.415 -0.663", "O -0.156 2.629 -1.343", "O -2.341 1.595 -2.523", "O 0.357 -1.771 -1.620", "O -1.944 -0.472 -0.804", "H 0.518 -1.130 3.373", "H 1.759 -2.572 1.889", "H -0.636 -2.410 1.600", "H 3.379 -0.808 0.065", "H 3.052 0.119 2.289", "H 2.801 1.541 0.324", "H 0.500 -2.731 -1.617", "H -0.981 2.342 -1.829", "H -2.345 0.803 -1.930", "H -3.154 2.078 -2.310", "H 0.757 -1.455 -2.446", "H -1.263 -1.069 -1.185", "H 0.761 -0.775 -0.103", "H -2.607 -1.051 -0.400"]}, "run_times": ["search by a learned potential (OrbMol-v2) plus a model of solvation (26 atoms): 687 s on 32 vCPUs (Intel Xeon).", "convergence of saddles, with the descents to their ends, by B3LYP-D4 in C-PCM water, in PySCF, 16 runs (26 atoms): 302 to 2,646 s each on 8 vCPUs (AMD EPYC, Intel Xeon).", "relaxation of the lowest candidates by B3LYP-D4 in C-PCM water, in PySCF, 11 runs (26 atoms): 56 to 720 s each on 8 vCPUs (AMD EPYC, Intel Xeon).", "vibrations by B3LYP-D4 in C-PCM water, in PySCF, 21 runs (13 to 26 atoms): 154 to 1,337 s each on 16 vCPUs (AMD EPYC, Intel Xeon).", "def2-TZVPD single points in PySCF, in four functionals in SMD water, and in ωB97M-V also in C-PCM and a vacuum, 26 runs (4 to 26 atoms): 22 to 1,315 s each on 4 vCPUs (AMD EPYC, Intel Xeon).", "search by a learned potential (OrbMol-v2) plus a model of solvation, 2 runs (13 atoms): 105 to 121 s each on 16 vCPUs (AMD EPYC).", "relaxation of the lowest candidates by B3LYP-D4 in C-PCM water, in PySCF, 5 runs (4 to 13 atoms): 19 to 225 s each on 4 vCPUs (AMD EPYC).", "vibrations by B3LYP-D4 in C-PCM water, in PySCF, 4 runs (4 to 13 atoms): 13 to 184 s each on 4 vCPUs (AMD EPYC, Intel Xeon).", "search by a learned potential (OrbMol-v2) plus a model of solvation, 3 runs (4 to 10 atoms): 26 to 133 s each on 4 vCPUs (AMD EPYC)."]}